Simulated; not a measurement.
{"series": "surface segregation, as the strain changes (dopant: As; crystal: Si; face: (001)-2×1; cover: none)", "what_changes": "the strain", "about": "These values are gathered from the members' own records, and the series may have further members that aren't given here. A pair of members is compared in the methods that have both. The methods disagree on it if two put it in opposite orders, each by more than any stated margin, and it's otherwise too close to tell if one is within that margin. Signs are counted likewise. A percentage is null where the mean size is within the margin. Agreement between methods doesn't show that they're right.", "quantities": [{"quantity": "the segregation energy from a deep layer to the lowest site in the outermost layer of the atoms that it replaces, with any cover left in place, in eV", "methods_and_checks": ["Plane-wave PAW DFT on slabs in VASP 6.6.1, with no zero-point terms. The structures were relaxed with r²SCAN+rVV10, and any other method is a single point on those. This sort of step missed our check against measurements. Against 6 measured segregation enthalpies on Si(001) and Ge(001), r²SCAN+rVV10 was off by 0.29 eV on average (53% of their mean size), and too low in 4. On the same structures the error was 0.30 eV (53%) in HSE06-D3(BJ), 0.26 eV (47%) in rev-vdW-DF2, 0.28 eV (51%) in RPBE. Of 9 differences over 0.3 eV between those cases, r²SCAN+rVV10 had the right sign in 8, and was off by 0.39 eV (72%) on average. The references are all one laboratory's, from growth that may not have reached equilibrium, and no compound was checked. These checks, and any counts of repeated searches, are from calculations in our DFT code, another code. On our DFT code's structures for 81 cases, VASP's barriers and energies differed from that code's by a mean 0.016 eV in r²SCAN+rVV10 (1.4% of their mean size), by 0.009 eV or less in HSE06-D3(BJ) and RPBE (under 1%), and by 0.031 eV in rev-vdW-DF2 (3%). In the 38 quickest of 64 cases that were repeated whole, r²SCAN+rVV10's values differed by a median 0.013 eV (1%). But three of those searches ended with another path or site, and had values up to fourfold, or 1.5 eV, apart. RPBE has no dispersion term, so can put a state that dispersion binds, as it does a large adsorbed molecule, far too high. The methods' agreement is therefore also counted without it. "], "members": [{"member": "strained by −3.0% in its plane", "note": "Its own record lists a doubt.", "r²SCAN+rVV10": -1.41, "HSE06-D3(BJ)": -1.38, "rev-vdW-DF2": -1.22, "RPBE": -1.27}, {"member": "strained by −1.5% in its plane", "note": "Its own record lists a doubt.", "r²SCAN+rVV10": -1.39, "HSE06-D3(BJ)": -1.37, "rev-vdW-DF2": -1.21, "RPBE": -1.25}, {"member": "strained by +1.5% in its plane", "note": "Its own record lists a doubt. Its deep reference's carrier lies at the surface, so the value depends on that depth.", "r²SCAN+rVV10": -1.29, "HSE06-D3(BJ)": -1.25, "rev-vdW-DF2": -1.12, "RPBE": -1.15}, {"member": "strained by +3.0% in its plane", "note": "Its own record lists a doubt. In one of its states a bare dimer is flat, and the methods disagree on what that costs. Its deep reference's carrier is trapped far from the dopant, so the value depends on that depth.", "r²SCAN+rVV10": -1.26, "rev-vdW-DF2": -1.15, "RPBE": -1.18}], "agreement": {"margin": 0.03, "all methods but RPBE": {"on_each_member's_sign": {"agree": 4, "disagree": 0}, "on_each_pair's_order": {"agree": 4, "disagree": 0, "too_close_to_tell": 2}}, "all methods": {"on_each_member's_sign": {"agree": 4, "disagree": 0}, "on_each_pair's_order": {"agree": 4, "disagree": 0, "too_close_to_tell": 2}}, "rev-vdW-DF2 against r²SCAN+rVV10": {"on_each_member's_sign": {"agree": 4, "disagree": 0}, "on_each_pair's_order": {"agree": 4, "disagree": 0, "too_close_to_tell": 2}, "mean_difference": 0.162, "mean_absolute_difference_as_percent_of_the_mean_size": 12.1, "mean_absolute_difference_in_changes_between_members_as_percent_of_their_mean_size": 45.5}, "HSE06-D3(BJ) against r²SCAN+rVV10": {"on_each_member's_sign": {"agree": 3, "disagree": 0}, "on_each_pair's_order": {"agree": 2, "disagree": 0, "too_close_to_tell": 1}, "mean_difference": 0.03, "mean_absolute_difference_as_percent_of_the_mean_size": 2.2, "mean_absolute_difference_in_changes_between_members_as_percent_of_their_mean_size": 16.7}, "RPBE against r²SCAN+rVV10": {"on_each_member's_sign": {"agree": 4, "disagree": 0}, "on_each_pair's_order": {"agree": 4, "disagree": 0, "too_close_to_tell": 2}, "mean_difference": 0.125, "mean_absolute_difference_as_percent_of_the_mean_size": 9.3, "mean_absolute_difference_in_changes_between_members_as_percent_of_their_mean_size": 32.7}}}, {"quantity": "the segregation energy from a deep layer to the lowest site in the second outermost layer of the atoms that it replaces, with any cover left in place, in eV", "methods_and_checks": ["Plane-wave PAW DFT on slabs in VASP 6.6.1, with no zero-point terms. The structures were relaxed with r²SCAN+rVV10, and any other method is a single point on those. This sort of step missed our check against measurements. Against 6 measured segregation enthalpies on Si(001) and Ge(001), r²SCAN+rVV10 was off by 0.29 eV on average (53% of their mean size), and too low in 4. On the same structures the error was 0.30 eV (53%) in HSE06-D3(BJ), 0.26 eV (47%) in rev-vdW-DF2, 0.28 eV (51%) in RPBE. Of 9 differences over 0.3 eV between those cases, r²SCAN+rVV10 had the right sign in 8, and was off by 0.39 eV (72%) on average. The references are all one laboratory's, from growth that may not have reached equilibrium, and no compound was checked. These checks, and any counts of repeated searches, are from calculations in our DFT code, another code. On our DFT code's structures for 81 cases, VASP's barriers and energies differed from that code's by a mean 0.016 eV in r²SCAN+rVV10 (1.4% of their mean size), by 0.009 eV or less in HSE06-D3(BJ) and RPBE (under 1%), and by 0.031 eV in rev-vdW-DF2 (3%). In the 38 quickest of 64 cases that were repeated whole, r²SCAN+rVV10's values differed by a median 0.013 eV (1%). But three of those searches ended with another path or site, and had values up to fourfold, or 1.5 eV, apart. RPBE has no dispersion term, so can put a state that dispersion binds, as it does a large adsorbed molecule, far too high. The methods' agreement is therefore also counted without it. "], "members": [{"member": "strained by −3.0% in its plane", "note": "Its own record lists a doubt.", "r²SCAN+rVV10": -0.4, "HSE06-D3(BJ)": -0.45, "rev-vdW-DF2": -0.32, "RPBE": -0.36}, {"member": "strained by −1.5% in its plane", "note": "Its own record lists a doubt.", "HSE06-D3(BJ)": -0.4, "rev-vdW-DF2": -0.28, "RPBE": -0.31}, {"member": "strained by +1.5% in its plane", "note": "Its own record lists a doubt. Its deep reference's carrier lies at the surface, so the value depends on that depth.", "HSE06-D3(BJ)": -0.36, "RPBE": -0.33}, {"member": "strained by +3.0% in its plane", "note": "Its own record lists a doubt. In one of its states a bare dimer is flat, and the methods disagree on what that costs. Its deep reference's carrier is trapped far from the dopant, so the value depends on that depth.", "rev-vdW-DF2": -0.36, "RPBE": -0.37}]}]}